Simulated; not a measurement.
{"formula": "Sr2CdZrS5", "space_group": "Cmc2_1", "property": "effective masses", "method": {"name": "r²SCAN without spin–orbit coupling or phonons, as the bare bands' conductivity masses, averaged over each edge's carriers at 300 K", "program": "The DFT code and BoltzTraP2 26.3.1", "known_error": "In our tests against HSE06 with spin–orbit coupling, r²SCAN's mean masses were 8% off for the electrons of 12 semiconductors and 13% off for the holes of nine, which were mostly too light."}, "notes": ["A carrier's mass is the harmonic mean over directions.", "The distance to the next band is the least at one k-point, among the states within 0.1 eV of the edge.", "Coordinates of k are in the reciprocal axes of the conventional cell.", "The remaining notes are on the crystal's structure and ground state.", "The gap in r²SCAN is typically 20 to 30% too narrow, by our tests."], "values": {"electron_mass_mₑ": 0.67, "electron_masses_by_direction_mₑ": {"along a": 0.27, "along c": 1.6, "along b": 12}, "electron_density_of_states_mass_mₑ": 1.3, "effective_density_of_conduction_states_at_300_K_per_cm3": 3.9e+19, "conduction_bottom_at": "zone-boundary point k = (0, 1, 0)", "distance_to_the_next_conduction_band_eV": 0.11, "hole_mass_mₑ": 1.0, "hole_masses_by_direction_mₑ": {"along a": 0.62, "along c": 1.2, "along b": 2.3}, "hole_density_of_states_mass_mₑ": 1.1, "effective_density_of_valence_states_at_300_K_per_cm3": 3e+19, "valence_top_at": "Γ", "distance_to_the_next_valence_band_eV": 0.03}, "structure": {"cell": {"a": 3.959, "b": 17.12, "c": 12.78}, "sites": [["Sr", "4a", 0, 0.099, 0], ["Sr", "4a", 0, 0.1312, 0.3699], ["Cd", "4a", 0, 0.4577, 0.2199], ["Zr", "4a", 0, 0.2187, 0.6539], ["S", "4a", 0, 0.0693, 0.6076], ["S", "4a", 0, 0.2741, 0.0158], ["S", "4a", 0, 0.2985, 0.2856], ["S", "4a", 0, 0.3642, 0.6737], ["S", "4a", 0, 0.4964, 0.8996]], "relaxed_in": "r²SCAN", "starting_structure": "a calculated one from the Alexandria database"}, "ground_state": {"method": "r²SCAN", "program": "dft", "energy_above_hull_meV_per_atom": 39, "magnetic_order": "none"}, "run_times": {"this_property": ["r²SCAN single point with band energies, 6 runs (18 atoms, 24 k-points): from 13 s (bands at 34 k-points) to 64 s (bands at 247 k-points) on 16 vCPUs (Intel Xeon), summing to 4.9 min.", "BoltzTraP2, band interpolation and Boltzmann transport (18 atoms, 7 bands, 462 irreducible k-points): 11 s on 4 vCPUs (Intel Xeon).", "Together these used 79 vCPU-minutes."]}}